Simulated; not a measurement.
{"formula": "K2Cu2NpTe4", "space_group": "C2/m", "property": "magnetic ground state among collinear orders", "method": {"name": "r²SCAN+rVV10", "program": "dft", "known_error": "On compounds of Ce, Yb and the actinides in our tests, it told rightly whether a magnet has a net moment or is an antiferromagnet in 29 of 41, and gave moments to 30 of 43 that have no magnetic order."}, "notes": ["The moments are spins alone, and a site's is that within a sphere whose radius is about 0.4 of its atom's shortest bond.", "A label such as Te1 counts that element's sites, in the structure's order.", "The values with spin–orbit coupling rest on a further run, with no atom moved and the spins started along c. All the others leave it out. A small change in an actinide's spin doesn't show that the coupling matters little.", "A partly filled 5f shell has several states in r²SCAN, and a calculation can end in one that is up to 0.1 eV per atom above the lowest, with another gap and another ranking of the magnetic orders.", "The moments on neptunium are the spins alone, without the orbital moment, which opposes the spin and is usually as large or larger. The real moments on neptunium, and their order, may be quite different, or they may vanish."], "caution": "Some of these results are doubtful; see the notes after them.", "values": {"magnetic_order": "antiferromagnetic", "kind_of_order_is_decided_in_this_method": true, "net_moment_μB_per_formula_unit": 0.0, "site_moments_μB": {"Np": [3.37, -3.37], "Te1": [0.05, -0.05]}, "with_spin_orbit": {"sizes_of_spin_moments_μB": {"Np": 3.18}}, "without_it_on_the_same_k_points": {"sizes_of_spin_moments_μB": {"Np": 3.37}}, "list_of_orders": [{"order": "spins opposed in none of the Np–Np pairs at 4.26 Å, all at 8.23 Å and half at 8.42 Å", "energy_meV_per_magnetic_atom": -38}, {"order": "spins opposed in none of the Np–Np pairs at 4.26 Å, all at 8.23 Å and none at 8.42 Å", "energy_meV_per_magnetic_atom": -36}, {"order": "spins opposed in none of the Np–Np pairs at 4.26 Å, all at 8.23 Å and all at 8.42 Å", "energy_meV_per_magnetic_atom": -33}, {"order": "parallel spins", "energy_meV_per_magnetic_atom": 0}, {"order": "the ground state's order (spins opposed in all of the Np–Np pairs at 4.26 Å, half at 8.23 Å and all at 8.42 Å)", "energy_meV_per_magnetic_atom": 27}]}, "structure": {"cell": {"a": 15.731, "b": 4.316, "c": 8.35, "beta": 109.86}, "sites": [["K", "4i", 0.1346, 0, 0.5599], ["Cu", "4i", 0.3161, 0, 0.0082], ["Np", "2a", 0, 0, 0], ["Te", "4i", 0.2029, 0, 0.1842], ["Te", "4i", 0.4775, 0, 0.2426]], "relaxed_in": "r²SCAN+rVV10", "starting_structure": "a calculated one from the Alexandria database"}, "ground_state": {"method": "r²SCAN+rVV10", "program": "dft", "energy_above_hull_meV_per_atom": 0}, "notes_on_the_results": {"notes": ["By their coarse meshes of k-points, the list's energies can be several meV off.", "Spins are opposed in all of the Np–Np pairs at 4.32 Å. The spins form alternating (1 1 −1) layers, 3.8 Å apart.", "This is the lowest state found from seven collinear starts. The list's distances and energies, per Np, are from rougher runs with fewer k-points, on the structure relaxed from parallel spins. With the two compared states relaxed and with the full k-points, this state lies 9.9 meV per Np below parallel spins. The order that is lowest in the list ends 3.2 meV per Np above this one. The list leaves out further states, from +17.0 up.", "This order ends lower than in the list, after a relaxation that strains the crystal by up to 1.3% and shifts atoms by up to 0.05 Å.", "The list's differences are far larger than the final runs', so its states probably have other fillings of the orbitals, and those differences aren't couplings of the spins.", "The ground state's band edges weren't searched for again with spin–orbit coupling, so its gap with that may be too wide.", "In r²SCAN+rVV10, a gap as narrow as this crystal's is often half the real one, or less."]}}